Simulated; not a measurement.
{"formula": "Ba2ZnWO6", "space_group": "Fm-3m", "property": "each d shell's own U and V, and the gap and moments with them", "method": {"name": "linear response for U and V, starting from the crystal as relaxed in r²SCAN", "program": "dft", "settings": {"element": "W"}, "run_in": "PBEsol+U+V", "as_run": ["The DFT code calculated U and V by linear response in PBEsol, without spin and with no atom moved, and repeated that until they were self-consistent."], "by_quantity": ["band gap: PBEsol with its own U and V"], "in_general": "U, the repulsion within a d shell, and V, that with the ligands' p shells, come from their occupations' response to shifted levels, self-consistently in PBEsol, on the ground state's structure and magnetic order. A U belongs to its functional and orbitals, here the 2+ ions'. Gaps missed measured ones by 0.7 eV on average. A 3d oxide's valence top can be falsely O p, as in LiCoO₂. The DFT code calculates the states, their responses and each U and V. Our own scripts take means, gaps and orbitals' shares from its outputs, and the middle of any V that it gives only as a range.", "caveats": ["U and V are calculated, but the orbitals on which they act were chosen here partly for giving gaps nearer to some measured ones, perhaps including this crystal's."]}, "notes": ["The DFT code calculated U and V by linear response in PBEsol, without spin and with no atom moved, and repeated that until they were self-consistent."], "structure": {"cell": {"a": 8.126}, "sites": [["Ba", "8c", 0.25, 0.25, 0.25], ["Zn", "4a", 0, 0, 0], ["W", "4b", 0.5, 0.5, 0.5], ["O", "24e", 0.2627, 0, 0]], "relaxed_in": "r²SCAN", "starting_structure": "a calculated one from the Materials Project"}, "values": {"mean_U_by_linear_response_in_eV": 4.11, "mean_V_to_the_ligands_by_linear_response_in_eV": 1.42, "band_gap_by_PBEsol+U+V_in_eV": 3.8, "largest_moment_of_an_atom_by_PBEsol+U+V_in_μB": 0, "d_share_of_the_valence-band_top_by_PBEsol+U+V_in_%": 0}, "notes_on_the_results": {"notes": ["U: W 4.11 eV. V: W–O 1.42 eV at 1.93 Å.", "Raising the d levels of one W atom drives electrons out of its shell at 0.416 per eV with the potential held, and at 0.171 once the other electrons have responded. U is roughly the difference of those two rates' reciprocals.", "Occupations of the natural d orbitals, out of 1: W, 3.61 electrons, 0.39 × 2, 0.34 × 3 of each spin.", "Band gap: U and V give 3.80 eV, the same U alone gives 3.20 eV, and plain PBEsol gives 3.00 eV.", "Within 0.3 eV of the k-mesh's band edges, the valence band is 91% O p, and the conduction band 63% W d, 17% O p and 19% other orbitals. Here d is counted on the 2+ ions' orbitals, and the other orbitals are all the rest, such as s bands and the other cations' empty shells."]}, "run_times": {"this_calculation": ["PBEsol+U+V self-consistent Hubbard parameters by DFPT with ground states and bands (10 atoms, 2×2×2 k-mesh, 16-point q-mesh): 84 s on 4 vCPUs (AMD EPYC)."]}}